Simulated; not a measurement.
{"material": "amorphous Hf₅₅Al₁₇Ti₁₅Sr₁₃ oxide", "family": "amorphous high-κ oxides", "design": {"base": "Hf", "second": "Ti", "second_percent": 15, "third": "Al", "third_percent": 17, "fourth": "Sr", "fourth_percent": 13, "nitrogen": 0}, "nominal_atomic_percent": {"Al": 6.1, "Hf": 19.75, "O": 64.09, "Sr": 4.67, "Ti": 5.39}, "method": "The learned potential PET-MAD-S 1.6 cooled 6 melts of about 99 atoms (starting temperature 4100 to 4500 K) at 89 to 99 K/ps, with its pressure corrected to DFT's, to 45% of their starting temperature, and then to 300 K in a few ps. r²SCAN+rVV10 then relaxed each glass's atoms and volume at 0 K. Springs kept the hot anions from pairing. So fast a quench leaves more disorder than a real glass has, and the composition may really crystallise or unmix. VASP then calculated the cells in r²SCAN+rVV10 at one k-point, without spin. A cell counts as relaxed if no force is over 0.15 eV/Å. A learned potential proposes how the ions follow a strain or a field, and directions in which it slides are pinned. That can leave one cell's modulus a fifth too high. The moduli are Voigt's averages, an upper bound. Neighbours are counted within 1.32 times the cation's usual distance to its three nearest anions, and their means are over the cations. The mean bond length averages each kind of bond's median. The formation energy is from the elements' crystals and molecules, whose runs had their own cutoff and k-meshes, with no correction. The electrons' responses are plain r²SCAN's. The spectrum is of independent electrons on a finer mesh, with the empty bands raised by HSE06's shift. Tauc's line is fitted where α is 30,000 to 200,000 per cm, and no gap is given where it ends well below the cells' lowest transitions. The index is at 633 nm, from ε∞ in a finite field, with that spectrum's dispersion.", "check_against_measurements": {"summary": "Against measurements on dense films and bulk glasses of oxides and oxynitrides, this method's mean error, and its root-mean-square error in a change, were: density 1% low and 5% (45 cases); Young's modulus 18% low and 21% (29 cases); index 1% high and 3% (34 cases); dielectric constant κ 3% low and 37% (76 cases); Tauc gap 13% low and 23% (31 cases, and 1 with no value). Over amorphous materials of all sorts, they were 1% high and 2% for 50 bond lengths, and 1% high and 13% for 53 coordination numbers. No formation energy or thermal conductivity was compared.", "properties": {"density": {"bar": "met", "least_change_taken_as_resolved": "12%"}, "Young's modulus": {"bar": "missed, with an error in a change of 21% (23% among films), against a bar of 11% and 64% for predicting no change", "least_change_taken_as_resolved": "26%"}, "refractive index": {"bar": "missed, with an error in a change of 4.1% among films, against a bar of 3.5% and 19% for predicting no change", "least_change_taken_as_resolved": "7%"}, "dielectric constant κ": {"bar": "missed, with an error in a change of 37% (45% among films), against a bar of 15% and 90% for predicting no change", "least_change_taken_as_resolved": "57%"}, "Tauc gap": {"bar": "missed, with an error in a change of 23%, against a bar of 9% and 39% for predicting no change", "least_change_taken_as_resolved": "26%"}, "mean bond length": {"bar": "missed, with an error in a change of 2.7% among films, against a bar of 2% and 22% for predicting no change", "least_change_taken_as_resolved": "4%"}, "mean coordination number": {"bar": "missed, with an error in a change of 13% (15% among films), against a bar of 10% and 69% for predicting no change", "least_change_taken_as_resolved": "17%"}}}, "density_g_per_cm3": {"mean": 7.155, "standard_error": 0.034, "cells": 6}, "youngs_modulus_gpa": {"mean": 128.12, "standard_error": 5.019, "cells": 5}, "refractive_index": {"mean": 2.024, "standard_error": 0.007, "cells": 4}, "static_dielectric_constant": {"mean": 18.52, "standard_error": 0.399, "cells": 4}, "tauc_gap_ev": {"mean": 4.528, "standard_error": 0.063, "cells": 4}, "mean_coordination": {"mean": 6.159, "standard_error": 0.047, "cells": 6}, "mean_bond_length_angstrom": {"mean": 2.134, "standard_error": 0.008, "cells": 6}, "formation_energy_ev_per_atom": {"mean": -3.564, "standard_error": 0.003, "cells": 6}, "reuss_lower_bound_on_youngs_modulus_gpa": 105.671, "neighbours": {"Al": {"O": {"number": 4.694, "median_distance_angstrom": 1.819}}, "Hf": {"O": {"number": 6.356, "median_distance_angstrom": 2.105}}, "O": {"Al": {"number": 0.442, "median_distance_angstrom": 1.819}, "Hf": {"number": 1.963, "median_distance_angstrom": 2.105}, "Sr": {"number": 0.581, "median_distance_angstrom": 2.633}, "Ti": {"number": 0.463, "median_distance_angstrom": 1.932}}, "Sr": {"O": {"number": 7.929, "median_distance_angstrom": 2.633}}, "Ti": {"O": {"number": 5.531, "median_distance_angstrom": 1.932}}}, "spectrum": {"note": "Near and below the gap it includes the defect states that so fast a quench leaves.", "photon_energy_ev": [3.5, 4.0, 4.5, 5.0, 5.5, 6.0, 6.5, 7.0, 7.5], "epsilon_2": [0.0, 0.0, 0.013, 0.158, 0.765, 1.366, 1.729, 2.48, 3.603]}, "notes_on_the_results": {"remarks": ["Cell 4 gave no elastic constants. They came out unstable, which this method's noise can cause.", "HSE06's highest filled and lowest empty levels at Γ, which may be a defect's, lie 4.17, 4.54, 4.53, 4.69 eV apart in the cells. It puts the six levels on each side of the gap 1.27 eV further apart, on average, than r²SCAN does.", "Tauc's line is fitted to the cells' mean r²SCAN spectrum of independent electrons, raised by that much, where α is 30,000 to 200,000 cm⁻¹. α first reaches 10,000 cm⁻¹ at 4.80 eV and 100,000 cm⁻¹ at 5.60 eV.", "The cells' own indices are 2.009, 2.040, 2.033, 2.016, and those cells' mean density is 7.190 g/cm³."]}, "run_times": ["melt and quench on the learned potential PET-MAD-S 1.6 (with VASP's single points, to correct its pressure), 6 runs (98 to 100 atoms): 7,037 to 9,686 s each on 4 vCPUs (AMD EPYC).", "r²SCAN+rVV10 relaxation in VASP, 6 runs (98 to 100 atoms): 586 to 8,163 s each on 16 vCPUs (AMD EPYC).", "r²SCAN response to a field in VASP, 4 runs (98 to 100 atoms): 1,034 to 1,722 s each on 16 vCPUs (AMD EPYC, Intel Xeon).", "r²SCAN+rVV10 force constants in VASP, 4 runs (98 to 100 atoms): 625 to 1,190 s each on 16 vCPUs (AMD EPYC, Intel Xeon).", "r²SCAN+rVV10 elastic constants in VASP, 5 runs (98 to 100 atoms): 1,318 to 1,570 s each on 16 vCPUs (AMD EPYC).", "HSE06 levels in VASP, 4 runs (98 to 100 atoms): 182 to 330 s each on 16 vCPUs (AMD EPYC, Intel Xeon).", "r²SCAN optical spectrum in VASP, 4 runs (98 to 100 atoms): 807 to 947 s each on 16 vCPUs (AMD EPYC).", "r²SCAN+rVV10 elastic constants in VASP, with no result: 1,340 s on 16 vCPUs (AMD EPYC)."]}